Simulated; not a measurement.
{"formula": "Rb3La3PuO8", "space_group": "R-3m", "property": "Bader charges", "method": {"name": "r²SCAN+U (U = 1 eV on Pu), with Bader's analysis of the density", "program": "our DFT code", "known_error": "In our tests on over 100 crystals, our DFT code's and VASP's mean charges of an element differed by 0.01 e in the median, and by about 0.3 e at most, in perchlorates, where our DFT code's match a calculation with all the electrons."}, "notes": ["Sites are numbered by element in the order of the structure's list, and are given only where an element's atoms differ by 0.05 e or more.", "A Bader charge is not an oxidation state: in a salt it's usually smaller, and in an alloy it also counts how the atoms share the space.", "Our own script averages the atoms' charges, and gives any maximum of the density on a bond between two like atoms of a non-metal or metalloid to those atoms.", "The values leave out spin–orbit coupling.", "The remaining notes are on the crystal's structure and ground state.", "r²SCAN+U can choose the wrong magnetic order, or give one to a crystal that really has none."], "caution": "The crystal's structure or ground state is in some doubt; see the notes after the results.", "values": {"mean_charges_e": {"Rb": 0.82, "La": 2.07, "Pu": 2.35, "O": -1.38}, "charges_of_unlike_sites_e": {"O1": -1.42, "O2": -1.37}, "mean_basin_volumes_Å3": {"Rb": 26.3, "La": 20.0, "Pu": 16.8, "O": 17.6}}, "structure": {"cell": {"a": 7.377, "c": 19.714}, "sites": [["Rb", "9d", 0.5, 0, 0.5], ["La", "9e", 0.5, 0, 0], ["Pu", "3a", 0, 0, 0], ["O", "6c", 0, 0, 0.2735], ["O", "18h", 0.1551, 0.8449, 0.0556]], "relaxed_in": "r²SCAN+U (U = 1 eV on Pu)", "starting_structure": "a calculated one from the Alexandria database"}, "ground_state": {"method": "r²SCAN+U", "program": "our DFT code", "energy_above_hull_meV_per_atom": 28, "magnetic_order": "ferromagnetic", "kind_of_order_is_decided_in_this_method": false}, "notes_on_the_results": {"notes": ["The basins leave out 4% of the cell, where the density is under 0.001 electrons per bohr³.", "The remaining notes are on the crystal's structure and ground state.", "The ground state's moments on plutonium are the spins alone, without the orbital moments that spin–orbit coupling brings. The real moments on plutonium, and their order, may be quite different, or they may vanish.", "The magnetic order is undecided, since the lowest states are too close to rank with confidence. The spins lie 7.4 Å or more apart and hardly couple, so they would be paramagnetic at all but the lowest temperatures."]}, "run_times": {"this_property": ["Our DFT code, r²SCAN+U single point with Bader charges (15 atoms, 128 k-points, spin-polarised): 89 s on 4 vCPUs (Intel Xeon)."]}}